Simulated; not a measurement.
{"material": "amorphous SiO₂/largely crystalline HfO₂ with an oxide layer of Po", "family": "dipole layers between amorphous silica and largely crystalline hafnia", "design": {"dopant": "Po", "codopant": null, "share": 50}, "added_cations_1e14_per_cm2": {"Po": 7.26}, "method": "Learned potentials made this structure. NEP89 quenched the two films, and PET-MAD relaxed them, and then, with every mass set to 25 u, melted the middle of the stack at 5000 K, held it at 3200 K for 4.5 ps, cooled it to 1400 K in 9 ps and then to 100 K, and relaxed it. r²SCAN at 500 eV (PAW, Γ point, dipole correction) then relaxed it for up to 12 steps, towards 0.12 eV/Å. Atoms tagged 0 stayed where the potentials put them, and those tagged 2 moved as one body. The undoped stacks' and crystalline oxides' values were calculated beforehand in the DFT code, with the same PAW files. A threshold shift is the vacuum step of a blank, which is the same stack with a layer of HfO₂, less this stack's.", "check_against_measurements": "This method missed its check: for six elements, differences between mean shifts were 0.32 V off, where 0.25 was allowed and predicting no change gives 0.44. That supports a large change's direction, and not its size. The other quantities are unchecked. No measured shift was compared for Po.", "limits": "There is no silicon channel, gate metal or fixed charge, and the layer was put at the interface by hand. The potentials have no explicit long-range electrostatics. PET-MAD's energies favour large dipoles more than r²SCAN's do, so it probably exaggerates differences between layers. The slab's free faces can set its gap. The melt's height is fixed by an assumed volume for each oxide, which the added thickness mostly repeats.", "note": "This is one small glass. Its step scatters from glass to glass by 0.6 to 1.2 V, depending on the layer, so only the mean of many is a prediction. A state's shares are as the DFT code divides it among the atoms, and another division would give other shares.", "zero_of_the_shifts": "The blank only adds HfO₂ to HfO₂, which should shift nothing, yet its vacuum step lies 0.26 ± 0.05 V from that of the stack with no layer, for an unknown cause. So the zero of these shifts is unsure by about that much, and those from the blank were mostly more negative than the measured ones.", "threshold_shift_of_all_cells_V": {"mean": -0.785, "standard_error": 0.059, "cells": 126, "mean_from_the_stack_with_no_layer": -0.517}, "r2SCAN": {"vacuum_step_hafnia_less_silica_eV": -0.382, "slab_gap_eV": 2.93, "highest_filled_state_shares": {"Si": 0.0, "O": 0.95, "Hf": 0.05, "Po": 0.01}, "lowest_empty_state_shares": {"Si": 0.02, "O": 0.46, "Hf": 0.02, "Po": 0.5}, "threshold_shift_V": -1.036, "largest_force_left_eV_per_angstrom": 0.354, "dopants": {"Po": {"effective_coordination_number": 3.85, "oxygen_bond_angstrom": 2.098, "share_of_its_oxygens_on_Si": 0.37, "share_of_its_oxygens_on_Hf": 0.59}}, "Si_O_Si_bridges": 40, "oxygens_on_one_Si": 17, "O_O_bonds": 0}, "structure_from_the_learned_potentials": {"cell_angstrom": [10.5, 10.5, 29.0], "elements": "Si O O Si Si Si Si O O Si Si O Si O O O O O O Si O O Si O O O O Si O Si O Si O O O O O O Si O O O Si O Si O Si Si O Si O Si Si O O Si O O O O O O O Si O Si O O O O O O O O O Hf Hf Hf O O O Hf O Hf O Hf O Hf Hf Hf O O O Hf O O Hf Hf O O Hf Hf O O O Hf O O Hf O O Hf O O O O O Hf Hf O O Hf O O Hf O O Hf Hf O O O O O O O O O O O Hf O O O O O O Po Po O O O O O Po Po O Po Po O O O O Po Po O O O", "tags": "000110000011010101110110011001011111011101001111100011011110010010101010121212222212222122112112112121211122111211212122112212222111211211211122111111111111111111111111", "positions_angstrom": [[0.76, 0.581, 5.76], [4.452, 4.374, 7.926], [8.65, 3.185, 6.649], [7.64, 1.449, 17.75], [9.664, 3.75, 10.357], [4.683, 7.5, 6.459], [5.706, 1.906, 5.852], [0.191, 9.733, 6.466], [2.17, 0.05, 5.107], [8.631, 1.666, 6.06], [6.273, 7.121, 10.401], [4.702, 7.014, 10.12], [9.533, 9.768, 7.609], [5.09, 0.157, 17.68], [4.379, 6.017, 5.846], [9.606, 2.139, 10.082], [1.183, 1.844, 6.685], [1.55, 1.345, 10.256], [1.795, 6.177, 12.188], [8.747, 0.296, 12.319], [5.341, 3.475, 5.588], [5.762, 10.226, 9.258], [4.759, 1.168, 13.212], [3.704, 10.429, 7.362], [3.813, 7.754, 7.815], [6.533, 8.569, 11.071], [9.491, 3.048, 15.497], [9.352, 4.511, 7.252], [2.787, 3.875, 5.949], [3.822, 4.086, 13.887], [4.206, 8.718, 5.469], [10.075, 4.529, 15.262], [10.243, 10.164, 9.046], [7.229, 4.071, 13.815], [8.764, 1.624, 13.201], [5.327, 0.242, 11.938], [7.197, 1.58, 5.309], [7.747, 0.34, 11.026], [3.221, 4.312, 9.056], [6.472, 6.068, 11.6], [8.646, 0.603, 7.302], [3.366, 3.592, 10.516], [1.56, 3.396, 6.896], [2.054, 3.38, 8.442], [3.334, 7.266, 9.289], [1.784, 1.842, 15.591], [1.169, 4.708, 12.539], [2.983, 1.983, 10.66], [2.363, 8.257, 10.087], [7.62, 7.162, 7.608], [9.89, 1.242, 5.066], [4.726, 0.668, 8.392], [6.3, 10.159, 10.802], [6.604, 6.964, 14.128], [8.622, 8.436, 7.605], [0.037, 0.827, 10.157], [7.193, 6.835, 9.125], [3.962, 1.416, 9.54], [4.732, 2.792, 13.597], [9.582, 4.357, 8.849], [0.354, 4.46, 6.617], [2.294, 9.066, 12.907], [4.675, 0.869, 5.132], [4.265, 4.461, 6.301], [10.244, 0.081, 11.612], [3.661, 10.243, 5.737], [2.64, 5.806, 9.185], [8.454, 5.859, 7.024], [3.879, 4.433, 15.467], [5.608, 1.663, 7.469], [8.476, 4.334, 11.256], [6.298, 7.531, 6.721], [4.951, 5.03, 20.183], [6.577, 1.524, 23.931], [10.453, 4.702, 13.639], [5.139, 1.523, 22.406], [0.71, 1.662, 17.306], [10.394, 5.018, 22.401], [6.251, 10.272, 22.119], [9.022, 5.017, 23.87], [3.725, 6.778, 21.926], [10.389, 1.522, 22.402], [3.764, 0.356, 14.316], [5.136, 8.524, 22.411], [3.723, 10.276, 21.923], [7.724, 10.271, 23.503], [8.983, 3.262, 21.918], [3.508, 6.869, 19.755], [7.727, 6.77, 23.504], [7.728, 3.267, 23.501], [2.377, 5.018, 19.816], [8.393, 4.852, 18.107], [3.766, 8.528, 23.883], [0.91, 5.314, 18.268], [3.91, 7.36, 15.068], [8.977, 6.772, 21.919], [5.998, 8.93, 18.485], [9.481, 10.266, 19.578], [1.325, 8.523, 23.93], [10.279, 5.068, 20.188], [2.474, 6.772, 23.508], [9.154, 3.327, 19.654], [6.26, 3.271, 22.11], [4.562, 3.396, 18.22], [2.069, 1.568, 20.512], [7.697, 2.356, 14.719], [1.011, 3.27, 22.11], [6.583, 5.018, 23.931], [3.258, 3.156, 19.885], [7.452, 7.504, 18.865], [8.901, 5.676, 15.37], [2.476, 3.27, 23.505], [2.611, 6.226, 17.704], [2.715, 1.704, 18.078], [1.003, 6.772, 22.117], [5.069, 8.583, 20.286], [1.001, 10.273, 22.117], [7.962, 6.573, 16.961], [2.472, 10.274, 23.507], [9.018, 8.522, 23.874], [6.681, 2.401, 16.728], [8.877, 6.559, 19.873], [3.767, 1.523, 23.88], [3.732, 3.269, 21.922], [6.396, 4.358, 18.86], [6.252, 6.773, 22.12], [1.33, 5.02, 23.931], [10.388, 8.523, 22.403], [5.143, 5.02, 22.407], [0.771, 4.944, 16.235], [9.979, 6.788, 18.02], [6.576, 8.209, 16.649], [8.974, 10.273, 21.917], [0.603, 3.322, 18.483], [7.26, 2.498, 19.131], [6.578, 8.522, 23.934], [4.674, 1.54, 20.298], [9.204, 1.892, 17.893], [1.325, 1.526, 23.932], [8.923, 8.336, 15.954], [4.253, 6.142, 16.577], [8.52, 9.505, 13.262], [3.771, 5.021, 23.876], [9.017, 1.517, 23.876], [0.469, 10.439, 18.29], [0.573, 4.076, 11.164], [7.662, 4.911, 20.371], [1.013, 8.051, 11.796], [3.173, 10.476, 19.861], [0.019, 7.587, 13.682], [9.841, 8.449, 20.287], [2.33, 8.374, 20.026], [2.316, 3.841, 13.281], [6.13, 5.532, 17.14], [4.796, 7.273, 13.246], [0.407, 7.971, 15.589], [6.198, 0.989, 14.166], [8.064, 5.626, 12.918], [7.283, 9.474, 15.013], [7.642, 10.454, 18.602], [4.394, 5.332, 13.023], [3.271, 1.468, 12.161], [9.891, 1.548, 20.356], [4.377, 1.882, 16.774], [1.762, 0.615, 13.904], [4.589, 7.522, 18.113], [8.089, 0.562, 16.058], [0.877, 9.946, 15.428]]}, "structure_after_r2SCAN": {"cell_angstrom": [10.5, 10.5, 29.0], "elements": "Si O O Si Si Si Si O O Si Si O Si O O O O O O Si O O Si O O O O Si O Si O Si O O O O O O Si O O O Si O Si O Si Si O Si O Si Si O O Si O O O O O O O Si O Si O O O O O O O O O Hf Hf Hf O O O Hf O Hf O Hf O Hf Hf Hf O O O Hf O O Hf Hf O O Hf Hf O O O Hf O O Hf O O Hf O O O O O Hf Hf O O Hf O O Hf O O Hf Hf O O O O O O O O O O O Hf O O O O O O Po Po O O O O O Po Po O Po Po O O O O Po Po O O O", "tags": "000110000011010101110110011001011111011101001111100011011110010010101010121212222212222122112112112121211122111211212122112212222111211211211122111111111111111111111111", "positions_angstrom": [[0.76, 0.581, 5.76], [4.452, 4.374, 7.926], [8.65, 3.185, 6.649], [7.182, 1.658, 17.962], [9.585, 3.677, 10.317], [4.683, 7.5, 6.459], [5.706, 1.906, 5.852], [0.191, 9.733, 6.466], [2.17, 0.05, 5.107], [8.631, 1.666, 6.06], [6.237, 7.085, 10.385], [4.647, 7.104, 10.148], [9.533, 9.768, 7.609], [4.494, 0.198, 17.655], [4.379, 6.017, 5.846], [9.581, 2.08, 9.984], [1.183, 1.844, 6.685], [1.552, 1.346, 10.229], [1.722, 6.075, 12.177], [8.728, 0.254, 12.226], [5.341, 3.475, 5.588], [5.722, 10.177, 9.237], [4.645, 1.024, 13.172], [3.704, 10.429, 7.362], [3.813, 7.754, 7.815], [6.607, 8.516, 11.026], [9.512, 2.912, 15.556], [9.352, 4.511, 7.252], [2.787, 3.875, 5.949], [3.63, 3.934, 13.919], [4.206, 8.718, 5.469], [9.922, 4.447, 15.204], [10.27, 10.122, 9.024], [7.101, 3.816, 13.758], [8.784, 1.557, 13.147], [5.21, 0.039, 11.905], [7.197, 1.58, 5.309], [7.657, 0.376, 10.992], [3.222, 4.307, 9.052], [6.366, 6.002, 11.563], [8.646, 0.603, 7.302], [3.352, 3.596, 10.516], [1.56, 3.396, 6.896], [2.054, 3.38, 8.442], [3.292, 7.278, 9.272], [1.688, 1.635, 15.579], [1.047, 4.618, 12.507], [2.984, 1.983, 10.636], [2.24, 8.213, 10.025], [7.62, 7.162, 7.608], [9.89, 1.242, 5.066], [4.726, 0.668, 8.392], [6.26, 10.09, 10.781], [6.442, 6.788, 14.115], [8.622, 8.436, 7.605], [0.051, 0.806, 10.111], [7.15, 6.784, 9.102], [3.979, 1.453, 9.517], [4.491, 2.582, 13.854], [9.582, 4.357, 8.849], [0.354, 4.46, 6.617], [2.142, 8.927, 12.77], [4.675, 0.869, 5.132], [4.265, 4.461, 6.301], [10.228, 0.048, 11.534], [3.661, 10.243, 5.737], [2.644, 5.798, 9.18], [8.454, 5.859, 7.024], [3.529, 4.361, 15.477], [5.608, 1.663, 7.469], [8.373, 4.219, 11.2], [6.298, 7.531, 6.721], [4.635, 5.332, 20.089], [6.275, 1.775, 23.819], [10.296, 4.565, 13.579], [4.837, 1.774, 22.294], [0.334, 1.87, 17.171], [10.092, 5.269, 22.289], [5.949, 10.523, 22.007], [8.72, 5.268, 23.758], [3.423, 7.029, 21.814], [10.087, 1.773, 22.291], [3.688, 0.117, 14.23], [4.834, 8.775, 22.299], [3.421, 10.527, 21.811], [7.422, 10.522, 23.392], [8.681, 3.514, 21.806], [3.185, 7.084, 19.661], [7.425, 7.022, 23.392], [7.425, 3.519, 23.39], [2.077, 5.19, 19.648], [8.031, 4.892, 17.95], [3.463, 8.779, 23.771], [0.596, 5.46, 18.199], [3.671, 7.219, 14.924], [8.675, 7.024, 21.807], [5.637, 9.033, 18.297], [9.163, 10.568, 19.449], [1.023, 8.774, 23.819], [9.964, 5.328, 20.064], [2.172, 7.024, 23.396], [8.81, 3.599, 19.6], [5.958, 3.522, 21.998], [4.328, 3.586, 18.1], [1.759, 1.812, 20.419], [7.65, 2.107, 14.719], [0.708, 3.521, 21.998], [6.28, 5.27, 23.819], [2.979, 3.314, 19.794], [7.085, 7.544, 18.683], [8.665, 5.484, 15.282], [2.174, 3.522, 23.393], [2.195, 6.495, 17.542], [2.33, 2.096, 17.987], [0.701, 7.024, 22.006], [4.731, 8.804, 20.127], [0.699, 10.525, 22.005], [7.652, 6.594, 16.786], [2.17, 10.525, 23.395], [8.715, 8.774, 23.762], [6.418, 2.119, 16.609], [8.59, 6.868, 19.763], [3.465, 1.774, 23.768], [3.43, 3.52, 21.81], [6.054, 4.663, 18.812], [5.95, 7.025, 22.008], [1.028, 5.271, 23.819], [10.086, 8.774, 22.291], [4.841, 5.271, 22.295], [0.595, 5.017, 16.122], [9.636, 6.878, 17.857], [6.369, 8.393, 16.476], [8.671, 10.524, 21.805], [0.115, 3.514, 18.343], [6.852, 2.762, 19.149], [6.275, 8.773, 23.822], [4.368, 1.757, 20.159], [8.782, 1.873, 17.895], [1.022, 1.777, 23.82], [8.722, 8.128, 15.662], [3.875, 6.122, 16.53], [8.512, 9.393, 13.048], [3.469, 5.273, 23.764], [8.715, 1.768, 23.764], [0.212, 10.696, 18.21], [0.481, 4.009, 11.123], [7.391, 5.174, 20.26], [0.883, 7.908, 11.69], [2.828, 10.673, 19.767], [-0.15, 7.383, 13.528], [9.496, 8.718, 20.119], [2.007, 8.589, 19.868], [2.163, 3.707, 13.23], [5.806, 5.637, 16.974], [4.67, 7.032, 13.184], [0.204, 7.77, 15.44], [6.152, 0.886, 13.985], [7.902, 5.399, 12.91], [7.189, 9.359, 14.726], [7.176, 10.619, 18.605], [4.369, 5.08, 13.042], [3.28, 1.436, 12.112], [9.576, 1.806, 20.264], [3.974, 1.993, 16.718], [1.686, 0.418, 13.881], [4.315, 7.544, 17.988], [8.182, 0.324, 15.634], [0.787, 9.684, 15.255]]}, "run_times": ["melt and quench of 2 cells with the learned potential PET-MAD, 64 runs (168 atoms): 2,073 to 5,626 s each on 4 vCPUs (AMD EPYC, Intel Xeon).", "r²SCAN relaxation, 128 runs (168 atoms): 518 to 2,267 s each on 16 vCPUs (AMD EPYC, Intel Xeon).", "HSE06 single point, 4 runs (168 atoms): 678 to 897 s each on 16 vCPUs (AMD EPYC)."]}